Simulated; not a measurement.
{"formula": "Co3(AsO4)2·8H2O", "space_group": "C2/m", "property": "orbital make-up of the electronic states", "method": {"name": "r²SCAN+U+rVV10 (U = 2.3 eV on Co), with Löwdin's projections of the states", "program": "our DFT code", "known_error": "In our tests on eleven compounds of Cr to Ni, VASP's U, which acts on other orbitals than our DFT code's, gave the d states 1 to 9 points more of the valence edge, in one made the lowest empty state another band's, and moved the d states' centre up by up to 0.4 eV and the anion's p down by up to 0.6 in the five where those were compared, while another choice of orbitals often changes a share by 10 to 60% of itself."}, "notes": ["Our DFT code projects the states on free atoms' orbitals, made orthogonal by Löwdin's method, and our own script averages over energy, so counts and shares are approximate.", "A shell's centre is the mean energy of the middle 80% of its filled states, over all its element's atoms, and its marks are the means around their 10% and 90% points. Its count includes its share of the bonds, so a formally empty shell has one too.", "What a shell has below the lowest energy that is counted, as in the 2s bands of N, O and F, is left out, so its count can be short.", "Energies are from the valence-band top, and states are counted down to −12 eV, or −17 for As 4s. A shell may have gaps between its marks, so its centre is a mean and needn't be a level. Weight in a distant band can pull a mark far out, and the centre too.", "The U lowers the filled states of the shell that it acts on and raises the empty ones, so these figures depend on its size.", "The shares of the highest filled and the lowest empty state are means over any states that are degenerate with them. Those within 0.3 eV can differ, since a flatter band nearby can outweigh that state.", "The rest of the states lies in shells that aren't named, such as most elements' outer s, or in no orbital, as between the atoms. Most metals' empty p shells aren't projected on, so their neighbours' counts and shares take in part of that weight.", "The remaining notes are on the crystal's structure and ground state.", "In our tests on oxides, the gap in r²SCAN with a U missed measured ones by 0.5 eV on average, and was about as often too wide as too narrow.", "r²SCAN+U+rVV10 can choose the wrong magnetic order, or give one to a crystal that really has none."], "caution": "The crystal's structure or ground state is in some doubt; see the notes after the results.", "values": {"filled_shells": {"Co 3d": {"electrons_per_atom": 7.2, "centre_eV": -2.29, "lower_mark_eV": -5.2, "upper_mark_eV": -0.2}, "H 1s": {"electrons_per_atom": 0.4, "centre_eV": -7.93, "lower_mark_eV": -8.9, "upper_mark_eV": -5.0}, "As 4s": {"electrons_per_atom": 0.5, "centre_eV": -9.29, "lower_mark_eV": -9.6, "upper_mark_eV": -7.2}, "As 4p": {"electrons_per_atom": 1.2, "centre_eV": -5.52, "lower_mark_eV": -6.6, "upper_mark_eV": -3.1}, "O 2p": {"electrons_per_atom": 5.0, "centre_eV": -4.17, "lower_mark_eV": -8.2, "upper_mark_eV": -1.5}}, "shares_within_0.3_eV_of_the_valence_band_top_percent": {"Co 3d": 76, "O 2p": 22, "the rest": 1}, "shares_within_0.3_eV_of_the_conduction_band_bottom_percent": {"Co 3d": 93, "O 2p": 3, "H 1s": 1, "the rest": 2}, "shares_of_the_highest_filled_state_percent": {"Co 3d": 66, "O 2p": 33, "the rest": 1}, "shares_of_the_lowest_empty_state_percent": {"Co 3d": 95, "O 2p": 3, "H 1s": 1, "the rest": 1}, "other_spins_edge_below_the_valence_band_top_eV": 0.0, "other_spins_edge_above_the_conduction_band_bottom_eV": 0.13, "top_and_bottom_have_opposite_spins": false}, "structure": {"cell": {"a": 10.19, "b": 13.077, "c": 4.734, "beta": 105.23}, "sites": [["Co", "2a", 0, 0, 0], ["Co", "4g", 0, 0.382, 0], ["H", "8j", 0.0339, 0.2115, 0.2807], ["H", "8j", 0.1244, 0.0816, 0.6401], ["H", "8j", 0.125, 0.2942, 0.487], ["H", "8j", 0.1881, 0.1319, 0.9496], ["As", "4i", 0.3167, 0, 0.3741], ["O", "4i", 0.149, 0, 0.3796], ["O", "4i", 0.4064, 0, 0.7287], ["O", "8j", 0.1001, 0.1157, 0.8069], ["O", "8j", 0.0993, 0.2668, 0.2867], ["O", "8j", 0.157, 0.3891, 0.7881]], "relaxed_in": "r²SCAN+U+rVV10 (U = 2.3 eV on Co)", "starting_structure": "a calculated one from the Materials Project"}, "ground_state": {"method": "r²SCAN+U+rVV10", "program": "our DFT code", "energy_above_hull_meV_per_atom": 0, "magnetic_order": "ferrimagnetic", "kind_of_order_is_decided_in_this_method": false}, "notes_on_the_results": {"notes": ["The remaining notes are on the crystal's structure and ground state.", "The magnetic order is undecided, since the lowest states are too close to rank with confidence.", "The electrons with a U may settle in several states, and this is the lowest that a search found in this cell."]}, "run_times": {"this_property": ["Our DFT code, r²SCAN+U+rVV10 single point with density of states (37 atoms, 96 k-points, 588-point k-mesh for the density of states, spin-polarised): 5.6 min on 16 vCPUs (Intel Xeon)."]}}